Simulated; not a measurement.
{"formula": "InSb", "space_group": "P6_3mc", "property": "point defect", "of": {"defect": "Zr on In's site"}, "method": {"name": "DD-RSH-CAM supercell at one k-point, with the atoms held where r²SCAN+rVV10 left them after a search in PBEsol, and corrected for its size", "program": "VASP 6.6.1, with our DFT code for the band gap and the permittivities, and pydefect 0.10.1 for the correction", "known_error": "Seventeen donors' levels were 0.19 eV from measured ones on average, but the six deeper than 0.1 eV were 0.4 off and the worst 1.7."}, "notes": ["Those differ slightly, which adds to the error of any difference between the runs, and can by itself fail a check.", "Charges from +1 to −1 were calculated, in a supercell of 48 atoms whose images lie 11.9 Å apart. There, at one mean-value k-point, away from Γ, VASP relaxed nine defect structures with PBEsol, and then, with r²SCAN+rVV10, the best at each charge that the defect held. A relaxation stops, often at its first step in the second functional, once it is predicted to gain under 4 meV more in the first or 8 meV in the second, and that gain is counted. One that runs out of steps may have up to 50 meV left. The size correction (after Kumagai and Oba) uses a static permittivity of 14.0 to 15.3 by axis, from our DFT code's perturbation theory with r²SCAN. That functional gives this crystal a direct gap of only 0.14 eV, so the permittivity is a rough one, from a coarse k-mesh that avoids the points of high symmetry.", "Where Zr has a partly filled d or f shell, its levels are less sure, since its structures and spins are r²SCAN's, and a hybrid too can misplace such a shell.", "A shallow level's depth isn't the hybrid's own, since the model takes its mass and permittivity from the study in r²SCAN.", "The remaining notes are on the crystal's structure and ground state.", "A real form can lie above another if it is made at high pressure or temperature. DFT can also misrank two forms, as r²SCAN puts rutile above anatase, and hcp Co above bcc.", "With spin–orbit coupling a gap in r²SCAN+rVV10 is usually too narrow, so it needn't be nearer the real one than the gap without."], "caution": "Some of these results are doubtful; see the notes after them.", "values": {"host_band_gap_eV": 0.45, "stable_charges": [1, 0], "transition_levels": [{"charges": "+1/0", "above_valence_band_eV": 0.45, "below_conduction_band_eV": 0.0, "kind": "shallow donor"}]}, "structure": {"cell": {"a": 4.597, "c": 7.575}, "sites": [["In", "2b", "1/3", "2/3", 0], ["Sb", "2b", "1/3", "2/3", 0.3737]], "relaxed_in": "r²SCAN+rVV10", "starting_structure": "a calculated one from the Materials Project"}, "ground_state": {"method": "r²SCAN+rVV10", "program": "our DFT code", "energy_above_hull_meV_per_atom": 9, "magnetic_order": "none"}, "notes_on_the_results": {"notes": ["VASP then ran DD-RSH-CAM on two of the defect's structures and on the perfect cell, with the atoms held. Those are the states that were stable in r²SCAN or might become so, and the hybrid hasn't tested any other charge. The valence-band top is the perfect cell's highest level, moved by r²SCAN's step from its k-point to the true top, and the gap of 0.5 eV is DD-RSH-CAM's by our DFT code. Spin–orbit coupling is left out, and may narrow that gap by up to a few tenths of an eV. DD-RSH-CAM's share of exact exchange falls from 100% at short range to 7% at long range, which is the inverse of the crystal's electronic permittivity, and is half way between at 0.4 Å.", "As the Fermi level rises through the gap, the defect's charge goes from +1 to 0. (+1/0) is shallow: no deeper state of its electron was found, and a hydrogen-like model with a calculated band mass of 0.047 free-electron masses binds it by under 0.01 eV. No negative state was found to be stable in the gap.", "Counting from the valence-band top, the study from r²SCAN+rVV10's energies, in HSE06's gap of 0.4 eV, has (+1/0) shallow, under 0.01 eV from the conduction-band bottom by a hydrogen-like model.", "At a charge of +1, it has 4 Sb at 2.83 Å, where In had 4 Sb at 2.82 Å.", "With so narrow a gap in r²SCAN the bands are far from parabolic, so the band mass is rough, and so is a shallow level's depth. Only the nearest neighbours are listed, so longer bonds may be left out.", "The remaining notes are on the crystal's structure and ground state.", "The crystal lies 9 meV per atom above another structure of this formula, a measured one (COD 9008853) in space group F-43m.", "In r²SCAN+rVV10, a gap as narrow as this crystal's is often half the real one, or less."]}, "run_times": {"this_property": ["Our DFT code, r²SCAN DFPT permittivity and Born charges with their ground state (4 atoms, 320 k-points, 600-point k-mesh for the density and further k-points of its own for the field's response): 1.9 min on 4 vCPUs (AMD EPYC).", "Our DFT code, RPA@r²SCAN dielectric matrix at one q-point with its ground state (4 atoms, 4 k-points, 1,244 empty bands, 150 eV screening cutoff): 8 s on 16 vCPUs (AMD EPYC).", "Our DFT code, DD-RSH-CAM single point (4 atoms, 144 k-points): 28 s on 16 vCPUs (AMD EPYC).", "Our DFT code, DD-RSH-CAM's screened stand-in single point with band energies (4 atoms, 144 k-points, bands at 3 k-points): 52 s on 16 vCPUs (AMD EPYC).", "Our DFT code, r²SCAN single point, 2 runs (4 atoms): 12 s (75 k-points) and 14 s (320 k-points) on 4 vCPUs (Intel Xeon).", "Our DFT code, r²SCAN single point with band energies, 3 runs (4 atoms, 196 k-points): from 5 s (bands at 4 k-points) to 25 s (bands at 90 k-points) on 4 vCPUs, summing to 43 s.", "Our DFT code, HSE06 single point (4 atoms, 144 k-points): 15 s on 16 vCPUs (AMD EPYC).", "Our DFT code, HSE06 single point with band energies, 2 runs (4 atoms, 144 k-points, bands at 3 k-points): 29 to 39 s each on 16 vCPUs.", "Our DFT code, r²SCAN DFPT permittivity and Born charges with their ground state (4 atoms, 75 k-points): 98 s on 4 vCPUs (AMD EPYC).", "Our DFT code, r²SCAN DFPT Γ-point phonons with their ground state (4 atoms, 75 k-points): 3.7 min on 4 vCPUs (AMD EPYC).", "pydefect, finite-size charge corrections, 16 runs: 2 to 3 s each on 4 vCPUs (AMD EPYC), summing to 42 s.", "Its runs, timed or not, include those on the perfect crystal, and the semilocal search for the defect's structures."]}}